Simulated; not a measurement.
{"formula": "AgTi2(PO4)3", "space_group": "R-3c", "property": "thermal expansion", "method": {"name": "the quasi-harmonic approximation to first order (Grüneisen's relation), by finite displacements in r²SCAN", "program": "The DFT code for the forces and stresses, with our own scripts for the phonons and their sums", "known_error": "In our test of r²SCAN on 31 insulators without moments, mostly simple and all bonded in three dimensions, the mean coefficient near 300 K was typically 9% from the measured one, and nine in ten were within 20%, while the seven whose axes were compared, all uniaxial, were typically 1 × 10⁻⁶/K off along an axis and 4 at worst, which a crystal that expands more may exceed."}, "notes": ["The phonons are frozen waves at 2 special wavevectors, in supercells of up to 72 atoms, with the crystal pulled and pushed by up to 0.8%.", "The modes and the stiffness are kept as at 0 K, so above 300 K a real crystal's coefficient usually rises further than these do.", "The full quasi-harmonic approximation, which lets the crystal soften as it swells and here, as a simplification, takes each frequency as a straight line in the strain, tends to overshoot in insulators.", "In our test, a finer set of wavevectors typically moved the Grüneisen parameter of a group of modes by under 0.1, but by up to 0.4, and its mean frequency by up to 6%.", "The listed modes are at the volume of 0 K, and their Grüneisen parameters are for pressure from all sides. A single mode's is less sure than a group's, above all at a low frequency.", "Left out are defects, melting and other changes of phase, and any anharmonicity beyond the modes' shift with strain.", "A mean coefficient is over the directions, and at one temperature unless a range is named. The bulk moduli are Reuss's bound. Those at 0 and 300 K are the static lattice's at those temperatures' volumes, so they have only the softening that comes from swelling. The modes are grouped by frequency, and their Grüneisen parameters are weighted by heat capacity. Those, the thermal pressures and any compliances are at the volume of 0 K with zero-point motion, and the mean coefficient is the thermal pressure over three times the modulus there.", "Wavevectors q are in the reciprocal axes of the conventional cell.", "The remaining notes are on the crystal's structure and ground state.", "r²SCAN puts Cu's and Ag's filled d levels too high, so such a compound's gap is typically 0.8 to 1.5 eV too narrow, and can close."], "caution": "Some of these results are doubtful; see the notes after them.", "values": {"mean_linear_expansion_at_300_K_1e-6_per_K": 0.2, "expansion_by_axis_at_300_K_1e-6_per_K": {"a": -6.2, "b": -6.2, "c": 12.9}, "thermal_pressure_by_axis_at_300_K_MPa_per_K": {"a": -0.76, "b": -0.76, "c": 1.2}, "compliances_at_0_K_per_TPa": {"S11 + S12": 4.39, "S13": -2.27, "S33": 7.55}, "mean_linear_expansion_by_temperature_1e-6_per_K": {"100 K": -1.4, "200 K": -0.6, "300 K": 0.2, "400 K": 0.7, "500 K": 1.1, "700 K": 1.6, "1000 K": 1.9, "1300 K": null}, "mean_linear_expansion_from_300_to_1000_K_1e-6_per_K": 1.4, "fully_quasi_harmonic_expansion_at_300_K_1e-6_per_K": 0.0, "mean_gruneisen_parameter_at_300_K": 0.03, "mean_frequency_by_third_of_the_modes_cm-1": {"lowest": 144, "middle": 389, "highest": 896}, "gruneisen_parameter_by_third_of_the_modes": {"lowest": -0.8, "middle": 0.8, "highest": 0.8}, "part_of_mean_expansion_by_third_of_the_modes_1e-6_per_K": {"lowest": -1.9, "middle": 1.5, "highest": 0.6}, "thermal_pressure_at_300_K_MPa_per_K": 0.07, "zero_point_swelling_percent_of_volume": 0.57, "volume_at_300_K_Å3_per_atom": 12.96, "density_at_300_K_g_per_cm3": 3.48, "static_bulk_modulus_GPa": 141, "bulk_modulus_at_0_K_GPa": 138, "bulk_modulus_at_300_K_GPa": 138, "heat_capacity_at_constant_pressure_at_300_K_J_per_K_mol_atoms": 16.6, "specific_heat_at_300_K_J_per_g_K": 0.611, "calculated_wavevectors": [{"at": "q = (1/2, 0, 1/2)", "percent_of_zone": 50.0, "modes_as_cm-1_and_gruneisen_parameter": [[25, -0.3], [25, -0.3], [29, 8.8], [29, 8.8], [50, -13.0], [50, -13.0], [68, -11.0], [68, -11.0], [94, -2.7], [94, -2.7], [103, -1.0], [103, -1.0], [115, -1.7], [115, -1.7], [125, -1.6], [125, -1.6], [137, 1.2], [137, 1.2], [156, -0.1], [156, -0.1], [167, -0.6], [167, -0.6], [173, 0.05], [173, 0.05], [200, 0.36], [200, 0.36], [211, -0.34], [211, -0.34], [226, 0.81], [226, 0.81], [228, 0.4], [228, 0.4], [241, 0.33], [241, 0.33], [245, 0.49], [245, 0.49], [268, 0.49], [268, 0.49], [278, 0.12], [278, 0.12], [295, 1.77], [295, 1.77], [295, 0.05], [295, 0.05], [309, 1.68], [309, 1.68], [329, 1.35], [329, 1.35], [337, 1.25], [337, 1.25], [342, 1.29], [342, 1.29], [358, 0.16], [358, 0.16], [393, 0.25], [393, 0.25], [409, 0.57], [409, 0.57], [430, 0.84], [430, 0.84], [436, 0.49], [436, 0.49], [439, 0.61], [439, 0.61], [445, 0.6], [445, 0.6], [537, 0.5], [537, 0.5], [550, 0.46], [550, 0.46], [557, 0.46], [557, 0.46], [560, 0.58], [560, 0.58], [575, 0.43], [575, 0.43], [579, 0.54], [579, 0.54], [632, 0.79], [632, 0.79], [638, 0.77], [638, 0.77], [655, 0.89], [655, 0.89], [978, 1.03], [978, 1.03], [981, 1.03], [981, 1.03], [983, 1.06], [983, 1.06], [986, 1.15], [986, 1.15], [991, 1.14], [991, 1.14], [994, 1.12], [994, 1.12], [1007, 1.15], [1007, 1.15], [1053, 0.93], [1053, 0.93], [1055, 0.92], [1055, 0.92], [1067, 0.93], [1067, 0.93], [1184, 0.82], [1184, 0.82], [1209, 0.86], [1209, 0.86]]}, {"at": "q = (0, 1/2, 1)", "percent_of_zone": 50.0, "modes_as_cm-1_and_gruneisen_parameter": [[25, 4.0], [26, 8.5], [29, 5.6], [30, 7.2], [75, -5.1], [77, -9.3], [84, -6.9], [85, -4.5], [85, -2.6], [94, 0.0], [96, -5.5], [100, -1.5], [102, 1.8], [115, -3.5], [115, -2.1], [118, -2.0], [123, 0.6], [125, -2.3], [135, -0.1], [147, -0.9], [157, 0.3], [160, 1.1], [169, -0.5], [176, 0.51], [183, 0.81], [187, -1.02], [190, -0.54], [200, -1.22], [225, -0.61], [230, 0.15], [234, 0.19], [238, -0.07], [244, 0.52], [260, 1.37], [263, 1.15], [268, 0.04], [279, 0.51], [279, 1.46], [282, 0.75], [294, 1.6], [294, -0.11], [296, 0.85], [297, 1.56], [303, 1.33], [306, 1.97], [308, 1.37], [311, 1.73], [311, 2.06], [319, 1.01], [344, 0.8], [346, 1.1], [350, 1.68], [356, 0.5], [356, -0.02], [382, 0.1], [389, 0.07], [402, 0.66], [403, 0.36], [412, 0.78], [425, 0.42], [434, 0.85], [436, 0.73], [438, 0.29], [441, 0.42], [457, 0.78], [461, 0.77], [533, 0.26], [534, 0.34], [539, 0.36], [545, 0.33], [558, 0.28], [560, 0.63], [561, 0.33], [563, 0.68], [563, 0.68], [574, 0.59], [577, 0.55], [588, 0.58], [629, 0.68], [631, 0.67], [643, 0.81], [647, 0.92], [651, 0.91], [657, 0.84], [979, 0.98], [980, 1.09], [981, 1.08], [981, 0.97], [983, 1.0], [984, 1.08], [985, 1.04], [985, 1.16], [990, 1.13], [993, 1.26], [997, 1.03], [998, 1.11], [999, 1.17], [1000, 1.19], [1049, 0.9], [1055, 0.92], [1059, 0.95], [1060, 0.93], [1061, 0.93], [1066, 0.94], [1160, 0.85], [1195, 0.82], [1203, 0.83], [1222, 0.88]]}]}, "structure": {"cell": {"a": 8.536, "c": 22.074}, "sites": [["Ag", "6b", 0, 0, 0], ["Ti", "12c", 0, 0, 0.1455], ["P", "18e", 0.2859, 0, 0.25], ["O", "36f", 0.0269, 0.1981, 0.1935], ["O", "36f", 0.0285, 0.1935, 0.9098]], "relaxed_in": "r²SCAN", "starting_structure": "a calculated one from the Materials Cloud three-dimensional crystals database, as copied in the data set Massive Atomic Diversity"}, "ground_state": {"method": "r²SCAN", "program": "dft", "energy_above_hull_meV_per_atom": 0, "magnetic_order": "none"}, "notes_on_the_results": {"notes": ["The wavevectors were chosen by the learned potentials PET-OMAD and PET-MAD, which give 1.7 and 0.2 × 10⁻⁶/K for the mean coefficient at 300 K, on structures that the potentials relaxed and DFT didn't. To judge by them, this set may miss the mean coefficient by 0.2 × 10⁻⁶/K, and an axis by 0.4.", "By 1300 K its length along an axis has changed by over 1.7%, beyond which this first-order theory isn't trusted. At face value, and if the crystal stays solid, its mean coefficient is 2.1 × 10⁻⁶/K at 1300 K, which isn't counted as a result.", "Modes with a negative Grüneisen parameter, which stiffen as the crystal swells, take 4.0 × 10⁻⁶/K from the mean coefficient, which is 96% of what the rest adds. They lie at 84 cm⁻¹ on average, with 73% of their kinetic energy on O.", "In DFT the crystal has no imaginary mode at the wavevectors that were calculated for these numbers, near the volume that zero-point motion gives it. It is stable throughout the zone in the learned potentials PET-OMAD, PET-MAD and PET-OMat, on structures that the potentials relaxed and DFT didn't.", "A separate calculation of its harmonic spectrum, by frozen waves, found no imaginary mode at its own wavevectors."]}, "run_times": {"this_property": ["The learned potential PET-OMAD, relaxation, and quasi-harmonic phonons in supercells (36-atom unit cell): 3.7 min on 16 vCPUs (AMD EPYC).", "The learned potential PET-MAD, relaxation, and quasi-harmonic phonons in supercells (36-atom unit cell): 5.7 min on 16 vCPUs (AMD EPYC).", "The learned potential PET-OMat, relaxation, and quasi-harmonic phonons in supercells (36-atom unit cell): 2.4 min on 16 vCPUs (Intel Xeon).", "r²SCAN single point (36 atoms, 4×4×4 k-mesh): 34 s on 4 vCPUs (AMD EPYC).", "r²SCAN single point, 25 runs (36 atoms, 4×4×4 k-mesh): 18 to 30 s each on 4 vCPUs (AMD EPYC), summing to 11 min.", "r²SCAN single point, 224 runs (72 atoms): from 35 s (24 k-points) to 2.2 min (32 k-points) on 16 vCPUs, summing to 3.3 h.", "Together these used 56 vCPU-hours."]}}